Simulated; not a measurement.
{"formula": "Tm2Fe2Si2C", "space_group": "C2/m", "property": "phonon-limited electrical resistivity", "method": {"name": "An attempt at harmonic phonons and their coupling to the electrons by linear response in r²SCAN, without spin–orbit coupling, and then at the Boltzmann equation, whose result our own script scales to the converged plasma energy", "program": "our DFT code", "known_error": "In our tests it gave 0.35 to 1.6 times the measured resistivities of 37 compounds, and typically 0.85 times, but no crystal in those tests has 4f moments."}, "notes": ["The 4f moments of Tm, which would scatter the carriers too, are left out.", "The remaining notes are on the crystal's structure and ground state.", "Tm is calculated as trivalent, with its 4f electrons held in the core, so their moment and levels are left out. Its PAW file is pslibrary's, regenerated with an added f projector that was set by agreement with VASP.", "r²SCAN can give a metal moments that are too large, or that the real one lacks, and can choose the wrong order."], "caution": "Some of these results are doubtful; see the notes after them.", "structure": {"cell": {"a": 10.448, "b": 3.883, "c": 6.676, "beta": 129.17}, "sites": [["Tm", "4i", 0.4416, 0, 0.1745], ["Fe", "4i", 0.2024, 0, 0.3048], ["Si", "4i", 0.1565, 0, 0.6047], ["C", "2a", 0, 0, 0]], "relaxed_in": "r²SCAN", "starting_structure": "a calculated one from the Materials Project"}, "values": {"resistivity_300K_microohm_cm": null}, "ground_state": {"method": "r²SCAN", "program": "our DFT code", "energy_above_hull_meV_per_atom": 0, "magnetic_order_without_4f_moments": "antiferromagnetic"}, "notes_on_the_results": {"notes": ["No value is given. The ground state has moments, which a run in PBEsol didn't keep, and this calculation is of the crystal without them.", "The run's numbers follow all the same. They may be far off.", "Our DFT code relaxed the crystal again in r²SCAN, where its volume is 2.1% smaller. Linear response gave its harmonic phonons and their coupling to the electrons, on a mesh that stands for a supercell 11 Å wide. The electrons' smearing of 0.4 eV, with which the phonons were calculated, can hide a weak charge-density wave. For the sums over the Fermi surface, the phonons and their coupling were interpolated onto a much denser mesh.", "By the Boltzmann equation, phonons give a perfect crystal 51.9 μΩ cm at 300 K, as the inverse of its mean conductivity. Its principal values are 41.3 along b, 44.3 at 19° to a and 90.4 at 21° to c.", "Carriers, in r²SCAN: a plasma energy of 2.45 eV, 0.41 states per eV per atom at the Fermi level, and a root mean square speed of 0.29 × 10⁶ m/s. The plasma energy is a root mean square over directions. Its principal values are 1.85 at 25° to c, 2.66 at 15° to a and 2.75 along b.", "Scattering: λ = 0.29, and λ_tr = 0.31 with each collision counted by how much it turns the current. Half of λ_tr comes from phonons under 25.4 meV. The lifetime, by Drude's formula, is 15.7 fs.", "In μΩ cm, the resistivity is 1207 λ_tr over the square of the plasma energy in eV, times 0.88 for how fully 300 K excites the phonons, and times 0.96 for the rest: the current favours the states that scatter least, and the bands change within kT of the Fermi level. With only the temperature and the phonons' excitation changed, as in Ziman's formula, it rises by 0.410% per K at 300 K, and falls to 5.61 μΩ cm at 77 K, where that formula errs high. Half of the resistivity at 77 K comes from phonons under 13.9 meV.", "The mean free path, weighted by the current, is 6.13 nm. A square wire 8 nm wide along b, the best of three directions at right angles, would have 67.4 μΩ cm, if its walls scatter every electron diffusely. Wires in other directions may differ: in our two tests on cubic metals, they gave up to 7% more in NiAl, and about twice as much in ReO₃.", "By Drude's formula, the resistivity is scaled from the plasma energy on the Fermi surface's mesh to the converged one. The mean free path isn't scaled, and its change with the mesh isn't given. With an eighth of the points on the mesh for the Fermi surface, the resistivity comes out 1% lower, and the wire's differs by 1%. The full mesh's density of states is within 3% of the converged one. The phonons' own mesh wasn't refined. At q = (0, 0, 0.5), q = (0.5, 0.5, 0) and q = (1, 0, −0.5) in the reciprocal axes of the cell that is given, where a distortion would double the primitive cell, the phonons are merely interpolated, so an instability there could be missed.", "The remaining notes are on the crystal's structure and ground state.", "In its magnetic order, a distortion shifts atoms by up to 0.01 Å, which is averaged out in the structure that is given."]}, "run_times": {"this_property": ["Our DFT code, r²SCAN single point, 2 runs (7 atoms): 9 s (96 k-points) and 42 s (864 k-points) on 4 vCPUs (Intel Xeon).", "Our DFT code, r²SCAN relaxation (7 atoms, 360 k-points, 6 steps): 6 s on 16 vCPUs (AMD EPYC).", "Our DFT code, r²SCAN DFPT electron–phonon coupling with its ground state, Boltzmann resistivity and Eliashberg equations (7 atoms, 432 k-points, 16-point q-mesh, 8,192-point fine k- and q-mesh): 2.0 h on 60 vCPUs (AMD EPYC).", "Together these used 120 vCPU-hours."]}}